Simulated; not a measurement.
{"material": "VPt₂ on AlGaN₂(000-1)", "family": "contacts to nitride semiconductors", "design": {"semiconductor": "AlGaN2", "face": "(000-1)", "contact": "VPt2"}, "name": "VPt₂ on AlGaN₂(000-1)", "semiconductor": "AlGaN2", "semiconductor_face": "(000-1)", "contact": "VPt2", "contact_structure": "relaxed from COD 1538092", "contact_space_group": "Immm", "spin": "none, so any magnetic order is left out", "terminating_element": null, "segregated_element": null, "method": "Periodic cells of alternating semiconductor and contact, each with two interfaces and its own orientation of the contact, which takes the strain. The learned potential PET-MAD chose each cell's endings and arrangement. Our DFT code then relaxed all but the semiconductor's middle in r²SCAN (PAW, 480 eV). A barrier joins r²SCAN's Fermi level to the bulk's HSE06 band edges through the electrostatic potential in that middle, with spin–orbit coupling in the valence edge. It is the named face's, and the interface energy is the mean of that face's and the opposite one's. The interface energy is against the bulk semiconductor and the strained contact, whose strain energy is the learned potential's, at the chemical potentials given, which are in the middle of any range that is left free, and against the pure element for any added atoms. That with no reservoir has each cell at the potentials that favour it least, of those that the two crystals allow with the difference between the two mixed elements held as given. A relaxation has settled once its forces are under 0.12 eV/Å and the next step promises under 0.03 eV, or once they are under 0.35 eV/Å and two steps have gained under 0.03 eV.", "check_against_measurements": {"summary": "This method failed its comparison with measurements on such contacts. Against published electron barriers of 13 contacts on GaN and AlN, it was 1.16 eV off (root mean square), though studies of n-type and p-type layers differ by more than that among themselves. Within one study, the difference between two contacts was 1.00 eV off, which is worse than the 0.42 eV of predicting none. AlGaN₂, BN, most compounds and interface energies are unchecked. That comparison came before the search was made to favour stoichiometric faces, and a rerun of most of its cases was still worse than predicting none. The calculated gaps of GaN and AlN are 3.15 and 5.61 eV, against a measured 3.43 (Liu et al., MRS Proceedings) and 6.02 (Physical Review B 82, 075208, 2010). So these values are this method's, and aren't known to be a real contact's.", "properties": {}}, "notes": ["across this face the ordered alloy is a stack of pure planes, and each face is tried with only three of its four endings, so which parent compound's layer the contact meets, and a surplus of up to a plane, needn't be a preference", "on this polar face the barrier is rough, as the potential's slope in the semiconductor's middle is followed in a straight line to the face", "every interface is clean and at 0 K; the search lets the outer 3 to 4 Å of each crystal mix, which for a reactive metal can take up most or all of the contact, as that may be only 11 Å thick", "the search is short and can miss the lowest arrangement, and the barriers have no image lowering or band bending", "the k-mesh is shifted to leave out the zone's centre, so states at a band's very edge aren't sampled; a negative barrier means that the Fermi level lies in the band, and its size is rough", "VASP supplied the band edges' small steps from the k-mesh to the true extrema, and the spin–orbit shift", "the two mixed elements' chemical potentials differ as the energies of formation of AlN and GaN do, or as nearly as the contact allows", "in choosing the cells, any more or less N than a stoichiometric face has was priced at whichever end of the semiconductor's range of chemical potentials favours it least", "AlGaN₂ is an ordered crystal, which stands for the alloy with equal parts", "the search could add or remove outer atoms, so the element that meets the contact needn't be the one that usually ends this face"], "caution": "Some of these results are doubtful; see the notes after them.", "electron_barrier_eV": 1.76, "hole_barrier_eV": 2.43, "hse06_band_gap_eV": 4.18, "interface_energy_J_per_m2": 2.1, "interface_energy_with_no_reservoir_J_per_m2": 2.28, "values_are": "means over the cells", "cells_without_a_result": 0, "barrier_standard_error_eV": 0.18, "barrier_standard_error_is": "from these cells' scatter", "chemical_potentials_against_the_elements_eV": {"Al": -2.6, "Ga": -0.65, "N": -0.65, "V": -0.9, "Pt": -0.45}, "cells": [{"contact_face": "(001)", "contact_strains_percent": [3.6, 0.1], "area_angstrom2": 42.8, "formula": "Al25Ga20N45Pt22V12", "electron_barrier_eV": 1.67, "hole_barrier_eV": 2.51, "interface_energy_J_per_m2": 2.02, "rough_electron_barrier_at_the_opposite_face_eV": 1.95, "k_mesh": [6, 4, 1], "largest_force_eV_per_angstrom": 0.101, "relaxation_settled": true, "thickest_mixed_layer_angstrom": 0.0, "contact_atoms": 34, "contact_atoms_over_3.6_angstrom_from_the_semiconductors": 20, "structure_from_the_learned_potential": {"lattice_angstrom": [[4.718, 2.724, 0.0], [-6.291, 5.448, 0.0], [0.185, -1.745, 35.036]], "species": ["V", "V", "V", "V", "Pt", "Pt", "Pt", "Pt", "Pt", "Pt", "Al", "Al", "Al", "Al", "Al", "N", "N", "N", "N", "N", "Ga", "Ga", "Ga", "Ga", "Ga", "N", "N", "N", "N", "N", "Al", "Al", "Al", "Al", "Al", "N", "N", "N", "N", "N", "Ga", "Ga", "Ga", "Ga", "Ga", "N", "N", "N", "N", "N", "Al", "Al", "Al", "Al", "Al", "N", "N", "N", "N", "N", "Ga", "Ga", "Ga", "Ga", "Ga", "N", "N", "N", "N", "N", "Al", "Al", "Al", "Al", "Al", "N", "N", "N", "N", "N", "Ga", "Ga", "Ga", "Ga", "Ga", "N", "N", "N", "N", "N", "Al", "Al", "Al", "Al", "Al", "N", "N", "N", "N", "N", "V", "V", "V", "V", "Pt", "Pt", "Pt", "Pt", "Pt", "Pt", "Pt", "Pt", "V", "V", "V", "V", "Pt", "Pt", "Pt", "Pt", "Pt", "Pt", "Pt", "Pt"], "cartesian_positions_angstrom": [[-0.514, 0.577, -14.752], [1.843, 1.93, -14.751], [-0.492, 5.134, -14.677], [-2.849, 3.773, -14.656], [-2.538, 5.682, -12.993], [-1.048, 3.101, -12.985], [-0.114, 6.933, -12.888], [1.248, 4.576, -12.877], [3.304, 2.908, -12.552], [1.045, 1.378, -12.542], [0.032, 5.462, -10.625], [-3.135, 5.439, -10.538], [-1.574, 2.733, -10.533], [1.548, 2.759, -10.433], [-1.552, 8.129, -10.431], [-3.139, 3.634, -9.93], [-1.553, 6.326, -9.912], [-0.013, 3.658, -9.909], [-4.709, 6.355, -9.894], [3.151, 3.635, -9.893], [-3.149, 3.629, -7.958], [-0.01, 3.647, -7.934], [-1.563, 6.337, -7.935], [3.147, 3.636, -7.9], [-4.712, 6.353, -7.899], [1.564, 2.728, -7.283], [-1.572, 8.16, -7.284], [-1.576, 2.73, -7.283], [-3.14, 5.44, -7.283], [0.008, 5.451, -7.274], [-3.141, 5.444, -5.378], [-1.573, 2.728, -5.378], [0.004, 5.449, -5.376], [0.001, -0.005, -5.375], [1.57, 2.725, -5.375], [-4.717, 6.354, -4.817], [-3.145, 3.631, -4.809], [-1.572, 6.353, -4.812], [3.146, 3.631, -4.817], [-0.001, 3.631, -4.812], [-4.718, 6.356, -2.846], [-3.145, 3.632, -2.846], [-1.573, 6.356, -2.846], [3.145, 3.632, -2.846], [0.0, 3.632, -2.846], [-3.145, 5.448, -2.178], [-1.573, 2.724, -2.178], [0.0, 5.448, -2.178], [0.0, 0.0, -2.178], [1.573, 2.724, -2.178], [-3.145, 5.448, -0.286], [-1.573, 2.724, -0.286], [0.0, 5.448, -0.286], [0.0, 0.0, -0.286], [1.573, 2.724, -0.286], [-4.718, 6.356, 0.286], [-3.145, 3.632, 0.286], [-1.573, 6.356, 0.286], [3.145, 3.632, 0.286], [0.0, 3.632, 0.286], [-4.718, 6.356, 2.252], [-3.145, 3.632, 2.252], [-1.573, 6.356, 2.252], [3.145, 3.632, 2.252], [0.0, 3.632, 2.252], [-3.145, 5.448, 2.919], [-1.573, 2.724, 2.919], [0.0, 5.448, 2.919], [0.0, 0.0, 2.919], [1.573, 2.724, 2.919], [-3.146, 5.45, 4.807], [-1.571, 2.724, 4.81], [-0.0, 5.45, 4.799], [0.002, -0.001, 4.805], [1.575, 2.722, 4.8], [-4.719, 6.356, 5.403], [-3.152, 3.633, 5.386], [-1.572, 6.356, 5.402], [3.145, 3.625, 5.388], [0.009, 3.637, 5.386], [0.024, 3.648, 7.333], [-3.161, 3.63, 7.331], [3.138, 3.62, 7.334], [-1.572, 6.358, 7.356], [1.569, 0.907, 7.358], [-1.557, 2.734, 7.934], [-3.142, 5.437, 8.024], [4.707, 2.732, 8.041], [1.571, 2.714, 8.056], [-0.011, 5.452, 8.061], [-1.552, 2.745, 9.773], [-3.102, 5.362, 9.891], [-0.057, 0.078, 9.917], [1.614, 2.708, 9.958], [0.014, 5.488, 9.968], [-3.085, 3.549, 10.47], [3.094, 3.737, 10.472], [-4.682, 6.281, 10.499], [0.014, 3.633, 10.506], [-1.615, 6.418, 10.515], [-2.454, 2.152, 12.207], [-4.443, 5.637, 12.325], [-2.162, 6.751, 12.346], [-0.287, 3.409, 12.375], [1.996, 2.492, 13.421], [0.046, 5.852, 13.428], [-0.337, 1.063, 13.423], [-2.325, 4.489, 13.453], [2.235, 4.846, 14.977], [-4.469, 5.53, 15.018], [-2.11, 6.892, 15.022], [-0.123, 3.485, 15.048], [-2.305, 4.498, 16.358], [2.022, 2.464, 16.361], [0.061, 5.863, 16.343], [-0.341, 1.096, 16.35], [2.232, 4.849, 17.678], [-4.487, 5.512, 17.682], [-0.125, 3.488, 17.714], [-2.128, 6.873, 17.685], [-2.302, 4.502, 19.186], [2.02, 2.46, 19.204], [0.057, 5.865, 19.195], [-0.34, 1.1, 19.192]]}, "structure_relaxed_in_r2scan": {"lattice_angstrom": [[4.718, 2.724, 0.0], [-6.291, 5.448, 0.0], [0.214, -1.52, 35.006]], "species": ["V", "V", "V", "V", "Pt", "Pt", "Pt", "Pt", "Pt", "Pt", "Al", "Al", "Al", "Al", "Al", "N", "N", "N", "N", "N", "Ga", "Ga", "Ga", "Ga", "Ga", "N", "N", "N", "N", "N", "Al", "Al", "Al", "Al", "Al", "N", "N", "N", "N", "N", "Ga", "Ga", "Ga", "Ga", "Ga", "N", "N", "N", "N", "N", "Al", "Al", "Al", "Al", "Al", "N", "N", "N", "N", "N", "Ga", "Ga", "Ga", "Ga", "Ga", "N", "N", "N", "N", "N", "Al", "Al", "Al", "Al", "Al", "N", "N", "N", "N", "N", "Ga", "Ga", "Ga", "Ga", "Ga", "N", "N", "N", "N", "N", "Al", "Al", "Al", "Al", "Al", "N", "N", "N", "N", "N", "V", "V", "V", "V", "Pt", "Pt", "Pt", "Pt", "Pt", "Pt", "Pt", "Pt", "V", "V", "V", "V", "Pt", "Pt", "Pt", "Pt", "Pt", "Pt", "Pt", "Pt"], "cartesian_positions_angstrom": [[-0.643, 0.24, -14.736], [1.699, 1.654, -14.744], [-0.569, 4.944, -14.714], [-2.895, 3.604, -14.678], [-2.627, 5.651, -13.094], [-1.088, 2.961, -12.998], [-0.196, 6.885, -13.016], [1.169, 4.477, -12.876], [3.329, 2.953, -12.49], [1.124, 1.34, -12.46], [0.043, 5.466, -10.66], [-3.127, 5.453, -10.594], [-1.564, 2.744, -10.548], [1.544, 2.768, -10.401], [-1.554, 8.132, -10.409], [-3.135, 3.649, -9.948], [-1.547, 6.326, -9.918], [-0.016, 3.672, -9.889], [-4.7, 6.353, -9.878], [3.147, 3.647, -9.868], [-3.152, 3.634, -7.99], [-0.014, 3.655, -7.941], [-1.562, 6.332, -7.959], [3.145, 3.64, -7.902], [-4.71, 6.351, -7.909], [1.562, 2.727, -7.273], [-1.573, 8.159, -7.277], [-1.581, 2.736, -7.276], [-3.138, 5.44, -7.278], [0.01, 5.459, -7.266], [-3.142, 5.444, -5.386], [-1.576, 2.729, -5.384], [0.004, 5.452, -5.381], [-0.0, -0.007, -5.381], [1.568, 2.726, -5.379], [-4.718, 6.354, -4.809], [-3.145, 3.633, -4.8], [-1.574, 6.353, -4.804], [3.145, 3.632, -4.809], [-0.003, 3.633, -4.804], [-4.718, 6.356, -2.846], [-3.145, 3.632, -2.846], [-1.573, 6.356, -2.846], [3.145, 3.632, -2.846], [0.0, 3.632, -2.846], [-3.145, 5.448, -2.178], [-1.573, 2.724, -2.178], [0.0, 5.448, -2.178], [0.0, 0.0, -2.178], [1.573, 2.724, -2.178], [-3.145, 5.448, -0.286], [-1.573, 2.724, -0.286], [0.0, 5.448, -0.286], [0.0, 0.0, -0.286], [1.573, 2.724, -0.286], [-4.718, 6.356, 0.286], [-3.145, 3.632, 0.286], [-1.573, 6.356, 0.286], [3.145, 3.632, 0.286], [0.0, 3.632, 0.286], [-4.718, 6.356, 2.252], [-3.145, 3.632, 2.252], [-1.573, 6.356, 2.252], [3.145, 3.632, 2.252], [0.0, 3.632, 2.252], [-3.145, 5.448, 2.919], [-1.573, 2.724, 2.919], [0.0, 5.448, 2.919], [0.0, 0.0, 2.919], [1.573, 2.724, 2.919], [-3.145, 5.45, 4.814], [-1.574, 2.723, 4.818], [-0.001, 5.448, 4.806], [0.002, -0.0, 4.812], [1.573, 2.723, 4.807], [-4.718, 6.357, 5.394], [-3.154, 3.634, 5.382], [-1.57, 6.358, 5.393], [3.145, 3.623, 5.384], [0.007, 3.636, 5.38], [0.028, 3.647, 7.336], [-3.161, 3.629, 7.341], [3.138, 3.619, 7.342], [-1.573, 6.355, 7.359], [1.569, 0.905, 7.36], [-1.553, 2.734, 7.916], [-3.144, 5.439, 8.015], [4.71, 2.727, 8.026], [1.573, 2.71, 8.042], [-0.013, 5.451, 8.044], [-1.559, 2.737, 9.768], [-3.108, 5.35, 9.898], [-0.067, 0.079, 9.917], [1.61, 2.701, 9.964], [0.008, 5.482, 9.97], [-3.089, 3.54, 10.433], [3.088, 3.734, 10.44], [-4.686, 6.27, 10.489], [0.005, 3.625, 10.483], [-1.624, 6.418, 10.497], [-2.492, 2.14, 12.186], [-4.538, 5.677, 12.329], [-2.082, 6.752, 12.34], [-0.283, 3.427, 12.351], [1.966, 2.484, 13.424], [0.021, 5.836, 13.423], [-0.389, 1.091, 13.436], [-2.357, 4.484, 13.443], [2.176, 4.842, 14.948], [-4.507, 5.517, 14.967], [-2.152, 6.89, 14.973], [-0.179, 3.477, 14.997], [-2.351, 4.499, 16.311], [1.979, 2.462, 16.319], [0.022, 5.859, 16.315], [-0.384, 1.093, 16.312], [2.197, 4.827, 17.643], [-4.533, 5.531, 17.637], [-0.159, 3.466, 17.672], [-2.173, 6.894, 17.642], [-2.35, 4.509, 19.089], [1.974, 2.457, 19.198], [0.014, 5.862, 19.107], [-0.374, 1.078, 19.176]]}}, {"contact_face": "(013)", "contact_strains_percent": [2.0, 1.9], "area_angstrom2": 60.0, "formula": "Al34Ga29N63Pt35V19", "electron_barrier_eV": 1.73, "hole_barrier_eV": 2.46, "interface_energy_J_per_m2": 2.14, "rough_electron_barrier_at_the_opposite_face_eV": 1.61, "k_mesh": [4, 4, 1], "largest_force_eV_per_angstrom": 0.063, "relaxation_settled": true, "thickest_mixed_layer_angstrom": 2.6, "contact_atoms": 54, "contact_atoms_over_3.6_angstrom_from_the_semiconductors": 33, "structure_from_the_learned_potential": {"lattice_angstrom": [[6.291, 5.448, 0.0], [-7.864, 2.724, 0.0], [2.314, 1.826, 36.484]], "species": ["Pt", "V", "Pt", "Pt", "V", "V", "Pt", "Pt", "Pt", "Ga", "V", "V", "Pt", "Pt", "Pt", "Pt", "Pt", "Pt", "Al", "Al", "Al", "V", "Al", "Al", "Al", "N", "N", "N", "N", "N", "N", "N", "Ga", "Ga", "Ga", "Ga", "Ga", "Ga", "Ga", "N", "N", "N", "N", "N", "N", "N", "Al", "Al", "Al", "Al", "Al", "Al", "Al", "N", "N", "N", "N", "N", "N", "N", "Ga", "Ga", "Ga", "Ga", "Ga", "Ga", "Ga", "N", "N", "N", "N", "N", "N", "N", "Al", "Al", "Al", "Al", "Al", "Al", "Al", "N", "N", "N", "N", "N", "N", "N", "Ga", "Ga", "Ga", "Ga", "Ga", "Ga", "Ga", "N", "N", "N", "N", "N", "N", "N", "Al", "Al", "Al", "Al", "Al", "Al", "Al", "N", "N", "N", "N", "N", "N", "N", "Ga", "Ga", "Ga", "Ga", "Ga", "Ga", "Ga", "N", "N", "N", "N", "N", "N", "N", "Al", "Al", "Al", "Al", "Al", "Al", "Al", "N", "N", "N", "N", "N", "N", "N", "V", "Pt", "Pt", "V", "V", "Pt", "Pt", "V", "Pt", "Pt", "Pt", "Pt", "Pt", "Pt", "Pt", "V", "V", "V", "Pt", "Pt", "Pt", "V", "V", "V", "Pt", "Pt", "Pt", "Pt", "Pt", "Pt", "V", "V", "V", "Pt", "Pt", "Pt"], "cartesian_positions_angstrom": [[-1.999, 6.652, -15.188], [-3.627, 2.076, -15.157], [0.597, 5.699, -15.164], [3.243, 4.826, -15.159], [-0.921, 1.117, -15.134], [-6.231, 2.952, -15.132], [-4.14, 4.747, -15.166], [-1.497, 3.812, -15.146], [1.12, 2.909, -15.135], [-2.556, 4.962, -13.044], [2.688, 3.229, -13.091], [0.106, 4.009, -13.055], [-2.031, 2.287, -12.924], [-4.664, 3.261, -12.918], [0.592, 1.433, -12.845], [2.076, 5.751, -12.779], [4.72, 4.889, -12.727], [-0.492, 6.685, -12.721], [6.275, 5.452, -10.638], [1.506, 2.616, -10.608], [3.196, 5.478, -10.572], [-3.141, 5.462, -10.517], [0.082, 5.522, -10.544], [-1.556, 2.691, -10.522], [-4.745, 2.688, -10.513], [3.131, 3.574, -10.001], [0.009, 3.667, -10.016], [-3.14, 3.666, -9.913], [-1.606, 6.326, -9.884], [-6.31, 3.583, -9.882], [-1.553, 0.91, -9.873], [1.623, 6.364, -9.845], [-1.562, 0.9, -7.929], [0.003, 3.645, -7.97], [-6.298, 3.616, -7.934], [1.589, 6.36, -7.903], [-3.143, 3.638, -7.897], [-1.578, 6.359, -7.885], [3.14, 3.621, -7.924], [1.562, 2.724, -7.31], [-1.561, 2.731, -7.301], [0.001, 5.446, -7.289], [3.156, 5.43, -7.283], [-3.156, 5.451, -7.27], [-4.712, 2.732, -7.272], [0.001, -0.005, -7.263], [-4.716, 2.726, -5.37], [-3.148, 5.448, -5.362], [-1.565, 2.725, -5.383], [0.002, 5.443, -5.377], [0.002, 0.001, -5.366], [1.57, 2.724, -5.386], [3.15, 5.443, -5.375], [-6.289, 3.635, -4.816], [3.14, 3.628, -4.816], [-3.14, 3.63, -4.817], [-1.572, 6.353, -4.816], [-1.573, 0.91, -4.817], [0.002, 3.63, -4.818], [1.574, 6.353, -4.82], [-6.291, 3.632, -2.846], [3.145, 3.632, -2.846], [-3.145, 3.632, -2.846], [-1.573, 6.356, -2.846], [-1.573, 0.908, -2.846], [0.0, 3.632, -2.846], [1.573, 6.356, -2.846], [-4.718, 2.724, -2.178], [-3.145, 5.448, -2.178], [-1.573, 2.724, -2.178], [0.0, 5.448, -2.178], [0.0, 0.0, -2.178], [1.573, 2.724, -2.178], [3.145, 5.448, -2.178], [-4.718, 2.724, -0.286], [-3.145, 5.448, -0.286], [-1.573, 2.724, -0.286], [0.0, 5.448, -0.286], [0.0, 0.0, -0.286], [1.573, 2.724, -0.286], [3.145, 5.448, -0.286], [-6.291, 3.632, 0.286], [3.145, 3.632, 0.286], [-3.145, 3.632, 0.286], [-1.573, 6.356, 0.286], [-1.573, 0.908, 0.286], [0.0, 3.632, 0.286], [1.573, 6.356, 0.286], [-6.291, 3.632, 2.252], [3.145, 3.632, 2.252], [-3.145, 3.632, 2.252], [-1.573, 6.356, 2.252], [-1.573, 0.908, 2.252], [0.0, 3.632, 2.252], [1.573, 6.356, 2.252], [-4.718, 2.724, 2.919], [-3.145, 5.448, 2.919], [-1.573, 2.724, 2.919], [0.0, 5.448, 2.919], [0.0, 0.0, 2.919], [1.573, 2.724, 2.919], [3.145, 5.448, 2.919], [-4.717, 2.726, 4.808], [-3.142, 5.447, 4.803], [-1.576, 2.724, 4.817], [0.002, 5.45, 4.808], [0.001, 0.001, 4.804], [1.572, 2.722, 4.807], [3.15, 5.45, 4.804], [-6.293, 3.628, 5.398], [3.15, 3.632, 5.376], [-3.153, 3.639, 5.4], [-1.575, 6.36, 5.394], [-1.569, 0.899, 5.399], [0.002, 3.634, 5.382], [1.577, 6.356, 5.39], [3.156, 3.636, 7.314], [-1.577, 6.38, 7.345], [1.574, 6.36, 7.343], [-0.008, 3.636, 7.334], [-6.286, 3.617, 7.358], [-3.156, 3.635, 7.363], [-1.562, 0.892, 7.363], [-1.578, 2.715, 7.968], [1.598, 2.732, 7.981], [-0.014, 5.467, 8.0], [-4.724, 2.709, 8.049], [3.134, 5.424, 8.03], [-3.15, 5.481, 8.046], [-7.847, 2.722, 8.087], [1.546, 2.74, 9.831], [-0.008, 5.443, 9.866], [-1.578, 2.699, 9.858], [3.148, 5.467, 9.9], [-3.109, 5.436, 9.918], [-4.712, 2.696, 9.955], [-7.832, 2.756, 10.005], [-0.015, 3.625, 10.254], [-3.129, 3.63, 10.324], [-1.587, 0.9, 10.39], [-6.233, 3.715, 10.523], [1.554, 6.28, 10.519], [-1.57, 6.357, 10.646], [3.133, 3.622, 10.72], [-5.278, 4.905, 12.273], [-0.021, 3.402, 12.322], [-2.846, 3.918, 12.386], [4.508, 3.907, 12.466], [2.154, 4.734, 12.447], [-2.084, 1.117, 12.506], [-4.82, 1.918, 12.595], [-0.893, 5.834, 12.554], [0.613, 0.573, 12.74], [1.424, 3.021, 14.535], [-3.866, 4.98, 14.612], [3.515, 5.03, 14.621], [-1.256, 4.057, 14.666], [-1.72, 6.881, 14.645], [0.863, 5.832, 14.684], [-3.292, 2.264, 14.704], [-0.769, 1.416, 14.754], [-5.769, 3.042, 14.791], [-4.323, 3.519, 16.866], [0.899, 1.694, 16.834], [-1.721, 2.601, 16.883], [0.353, 4.34, 16.875], [-2.261, 5.278, 16.886], [2.962, 3.45, 16.876], [5.069, 5.278, 16.935], [2.449, 6.167, 16.939], [-0.168, 7.086, 16.953], [-3.343, 6.407, 19.03], [1.897, 4.584, 19.039], [-0.723, 5.487, 19.03], [-4.92, 1.836, 19.128], [-7.547, 2.767, 19.116], [-2.296, 0.951, 19.117], [-0.205, 2.737, 19.195], [-2.834, 3.64, 19.198], [-5.451, 4.552, 19.17]]}, "structure_relaxed_in_r2scan": {"lattice_angstrom": [[6.291, 5.448, 0.0], [-7.864, 2.724, 0.0], [2.284, 1.882, 36.504]], "species": ["Pt", "V", "Pt", "Pt", "V", "V", "Pt", "Pt", "Pt", "Ga", "V", "V", "Pt", "Pt", "Pt", "Pt", "Pt", "Pt", "Al", "Al", "Al", "V", "Al", "Al", "Al", "N", "N", "N", "N", "N", "N", "N", "Ga", "Ga", "Ga", "Ga", "Ga", "Ga", "Ga", "N", "N", "N", "N", "N", "N", "N", "Al", "Al", "Al", "Al", "Al", "Al", "Al", "N", "N", "N", "N", "N", "N", "N", "Ga", "Ga", "Ga", "Ga", "Ga", "Ga", "Ga", "N", "N", "N", "N", "N", "N", "N", "Al", "Al", "Al", "Al", "Al", "Al", "Al", "N", "N", "N", "N", "N", "N", "N", "Ga", "Ga", "Ga", "Ga", "Ga", "Ga", "Ga", "N", "N", "N", "N", "N", "N", "N", "Al", "Al", "Al", "Al", "Al", "Al", "Al", "N", "N", "N", "N", "N", "N", "N", "Ga", "Ga", "Ga", "Ga", "Ga", "Ga", "Ga", "N", "N", "N", "N", "N", "N", "N", "Al", "Al", "Al", "Al", "Al", "Al", "Al", "N", "N", "N", "N", "N", "N", "N", "V", "Pt", "Pt", "V", "V", "Pt", "Pt", "V", "Pt", "Pt", "Pt", "Pt", "Pt", "Pt", "Pt", "V", "V", "V", "Pt", "Pt", "Pt", "V", "V", "V", "Pt", "Pt", "Pt", "Pt", "Pt", "Pt", "V", "V", "V", "Pt", "Pt", "Pt"], "cartesian_positions_angstrom": [[-1.924, 6.625, -15.171], [-3.558, 1.985, -15.201], [0.665, 5.629, -15.176], [3.317, 4.736, -15.17], [-0.859, 1.078, -15.186], [-6.161, 2.902, -15.164], [-4.07, 4.679, -15.203], [-1.434, 3.765, -15.204], [1.176, 2.836, -15.151], [-2.48, 4.868, -13.091], [2.755, 3.109, -13.142], [0.141, 3.97, -13.123], [-1.96, 2.196, -12.989], [-4.595, 3.192, -12.948], [0.658, 1.404, -12.874], [2.17, 5.66, -12.838], [4.767, 4.75, -12.692], [-0.406, 6.603, -12.751], [6.261, 5.478, -10.663], [1.488, 2.624, -10.606], [3.184, 5.485, -10.586], [-3.156, 5.543, -10.534], [0.069, 5.523, -10.542], [-1.585, 2.71, -10.565], [-4.756, 2.714, -10.531], [3.125, 3.586, -9.944], [-0.009, 3.671, -9.996], [-3.151, 3.701, -9.934], [-1.624, 6.345, -9.868], [-6.319, 3.588, -9.87], [-1.57, 0.93, -9.876], [1.611, 6.381, -9.847], [-1.572, 0.915, -7.948], [-0.01, 3.652, -7.992], [-6.307, 3.624, -7.943], [1.583, 6.372, -7.921], [-3.152, 3.654, -7.94], [-1.588, 6.372, -7.891], [3.132, 3.63, -7.92], [1.551, 2.734, -7.299], [-1.575, 2.745, -7.297], [-0.006, 5.455, -7.286], [3.148, 5.442, -7.274], [-3.161, 5.458, -7.26], [-4.714, 2.745, -7.268], [-0.01, 0.008, -7.255], [-4.72, 2.733, -5.378], [-3.153, 5.452, -5.367], [-1.575, 2.733, -5.393], [-0.003, 5.45, -5.385], [-0.005, 0.008, -5.371], [1.562, 2.731, -5.392], [3.144, 5.451, -5.38], [-6.294, 3.641, -4.809], [3.136, 3.635, -4.809], [-3.146, 3.636, -4.806], [-1.576, 6.359, -4.808], [-1.578, 0.918, -4.809], [-0.004, 3.637, -4.812], [1.569, 6.361, -4.812], [-6.291, 3.632, -2.846], [3.145, 3.632, -2.846], [-3.145, 3.632, -2.846], [-1.573, 6.356, -2.846], [-1.573, 0.908, -2.846], [0.0, 3.632, -2.846], [1.573, 6.356, -2.846], [-4.718, 2.724, -2.178], [-3.145, 5.448, -2.178], [-1.573, 2.724, -2.178], [0.0, 5.448, -2.178], [0.0, 0.0, -2.178], [1.573, 2.724, -2.178], [3.145, 5.448, -2.178], [-4.718, 2.724, -0.286], [-3.145, 5.448, -0.286], [-1.573, 2.724, -0.286], [0.0, 5.448, -0.286], [0.0, 0.0, -0.286], [1.573, 2.724, -0.286], [3.145, 5.448, -0.286], [-6.291, 3.632, 0.286], [3.145, 3.632, 0.286], [-3.145, 3.632, 0.286], [-1.573, 6.356, 0.286], [-1.573, 0.908, 0.286], [0.0, 3.632, 0.286], [1.573, 6.356, 0.286], [-6.291, 3.632, 2.252], [3.145, 3.632, 2.252], [-3.145, 3.632, 2.252], [-1.573, 6.356, 2.252], [-1.573, 0.908, 2.252], [0.0, 3.632, 2.252], [1.573, 6.356, 2.252], [-4.718, 2.724, 2.919], [-3.145, 5.448, 2.919], [-1.573, 2.724, 2.919], [0.0, 5.448, 2.919], [0.0, 0.0, 2.919], [1.573, 2.724, 2.919], [3.145, 5.448, 2.919], [-4.72, 2.73, 4.815], [-3.144, 5.452, 4.806], [-1.576, 2.725, 4.822], [0.0, 5.454, 4.813], [-0.003, 0.005, 4.808], [1.57, 2.725, 4.811], [3.147, 5.453, 4.808], [-6.298, 3.633, 5.393], [3.148, 3.636, 5.372], [-3.152, 3.644, 5.39], [-1.578, 6.366, 5.388], [-1.572, 0.902, 5.397], [0.001, 3.638, 5.377], [1.576, 6.36, 5.385], [3.154, 3.644, 7.315], [-1.58, 6.391, 7.346], [1.57, 6.365, 7.346], [-0.009, 3.644, 7.335], [-6.296, 3.628, 7.359], [-3.156, 3.647, 7.359], [-1.565, 0.893, 7.37], [-1.58, 2.719, 7.95], [1.595, 2.741, 7.973], [-0.022, 5.471, 7.98], [-4.726, 2.726, 8.011], [3.132, 5.431, 8.022], [-3.151, 5.487, 8.034], [-7.85, 2.729, 8.09], [1.536, 2.756, 9.837], [-0.017, 5.454, 9.862], [-1.586, 2.706, 9.848], [3.138, 5.487, 9.91], [-3.11, 5.434, 9.918], [-4.719, 2.708, 9.922], [-7.835, 2.758, 10.036], [-0.028, 3.636, 10.242], [-3.135, 3.629, 10.305], [-1.593, 0.917, 10.395], [-6.229, 3.736, 10.508], [1.539, 6.323, 10.435], [-1.582, 6.345, 10.656], [3.131, 3.627, 10.732], [-5.234, 4.764, 12.216], [0.023, 3.474, 12.314], [-2.878, 3.824, 12.398], [4.479, 3.839, 12.479], [2.217, 4.651, 12.479], [-2.084, 1.042, 12.515], [-4.862, 1.816, 12.564], [-0.89, 5.836, 12.581], [0.609, 0.61, 12.785], [1.448, 2.99, 14.505], [-3.86, 4.929, 14.603], [3.528, 4.977, 14.624], [-1.257, 4.043, 14.651], [-1.726, 6.86, 14.642], [0.866, 5.811, 14.704], [-3.308, 2.238, 14.688], [-0.783, 1.409, 14.781], [-5.718, 3.001, 14.77], [-4.295, 3.502, 16.86], [0.928, 1.67, 16.815], [-1.705, 2.611, 16.888], [0.398, 4.333, 16.834], [-2.227, 5.285, 16.859], [2.95, 3.449, 16.855], [5.087, 5.291, 16.93], [2.47, 6.156, 16.937], [-0.151, 7.077, 16.951], [-3.317, 6.385, 19.01], [1.938, 4.563, 19.029], [-0.697, 5.453, 19.026], [-4.901, 1.825, 19.145], [-7.505, 2.74, 19.128], [-2.287, 0.949, 19.127], [-0.183, 2.701, 19.185], [-2.824, 3.62, 19.194], [-5.433, 4.522, 19.157]]}}, {"contact_face": "(013)", "contact_strains_percent": [2.0, 1.9], "area_angstrom2": 60.0, "formula": "Al34Ga29N63Pt35V18", "electron_barrier_eV": 2.25, "hole_barrier_eV": 1.94, "interface_energy_J_per_m2": 2.06, "rough_electron_barrier_at_the_opposite_face_eV": 1.59, "k_mesh": [4, 4, 1], "largest_force_eV_per_angstrom": 0.089, "relaxation_settled": true, "thickest_mixed_layer_angstrom": 2.7, "contact_atoms": 53, "contact_atoms_over_3.6_angstrom_from_the_semiconductors": 33, "structure_from_the_learned_potential": {"lattice_angstrom": [[6.291, 5.448, 0.0], [-7.864, 2.724, 0.0], [-5.616, -1.281, 36.586]], "species": ["V", "Pt", "Pt", "V", "V", "Pt", "Pt", "Pt", "Pt", "V", "Ga", "Pt", "Pt", "Pt", "V", "Pt", "Pt", "Pt", "N", "Al", "Al", "Al", "V", "Al", "Al", "Al", "N", "N", "N", "N", "N", "N", "Ga", "Ga", "Ga", "Ga", "Ga", "Ga", "N", "N", "N", "N", "N", "N", "Ga", "N", "Al", "Al", "Al", "Al", "Al", "Al", "Al", "N", "N", "N", "N", "N", "N", "N", "Ga", "Ga", "Ga", "Ga", "Ga", "Ga", "Ga", "N", "N", "N", "N", "N", "N", "N", "Al", "Al", "Al", "Al", "Al", "Al", "Al", "N", "N", "N", "N", "N", "N", "N", "Ga", "Ga", "Ga", "Ga", "Ga", "Ga", "Ga", "N", "N", "N", "N", "N", "N", "N", "Al", "Al", "Al", "Al", "Al", "Al", "Al", "N", "N", "N", "N", "N", "N", "N", "Ga", "Ga", "Ga", "Ga", "Ga", "Ga", "Ga", "N", "N", "N", "N", "N", "N", "N", "Al", "Al", "Al", "Al", "Al", "Al", "Al", "N", "N", "N", "N", "N", "N", "N", "V", "Pt", "Pt", "V", "Pt", "V", "Pt", "Pt", "Pt", "Pt", "Pt", "Pt", "V", "Pt", "V", "Pt", "V", "Pt", "Pt", "Pt", "V", "V", "V", "Pt", "Pt", "Pt", "Pt", "Pt", "Pt", "V", "V", "V", "Pt", "Pt", "Pt"], "cartesian_positions_angstrom": [[0.944, 3.469, -15.285], [-2.217, 7.028, -15.265], [-6.449, 3.438, -15.257], [-1.165, 1.583, -15.188], [3.052, 5.187, -15.17], [-4.324, 5.201, -15.202], [0.502, 6.069, -15.13], [-1.624, 4.292, -15.175], [-3.714, 2.43, -15.168], [-1.086, 5.844, -13.149], [1.997, 2.107, -13.092], [-0.671, 3.081, -12.906], [-2.674, 1.169, -12.897], [-0.054, 0.236, -12.939], [-3.115, 3.843, -13.135], [4.272, 3.67, -12.8], [-5.263, 2.229, -12.763], [1.471, 4.803, -12.743], [-3.178, 3.624, -10.079], [-1.538, 2.651, -10.589], [3.164, 5.401, -10.642], [-3.162, 5.529, -10.54], [-4.776, 2.682, -10.483], [0.06, 5.382, -10.566], [6.27, 5.426, -10.541], [1.541, 2.845, -10.507], [-1.522, 6.322, -9.955], [-6.28, 3.668, -9.92], [-1.58, 0.874, -9.901], [1.584, 6.382, -9.852], [3.125, 3.644, -9.856], [-0.032, 3.621, -9.842], [-1.58, 0.895, -7.949], [-1.55, 6.346, -7.96], [3.139, 3.64, -7.91], [-0.009, 3.629, -7.897], [-6.294, 3.644, -7.899], [1.583, 6.35, -7.868], [-1.57, 8.163, -7.301], [-3.134, 5.443, -7.312], [-4.713, 2.736, -7.289], [0.003, 5.448, -7.27], [-1.592, 2.716, -7.294], [1.57, 2.723, -7.265], [-3.145, 3.631, -7.933], [3.153, 5.446, -7.26], [-4.715, 2.729, -5.367], [-3.14, 5.446, -5.386], [-1.577, 2.72, -5.378], [-0.002, 5.449, -5.367], [0.0, -0.004, -5.384], [1.573, 2.724, -5.364], [3.152, 5.446, -5.363], [-6.292, 3.628, -4.821], [3.15, 3.627, -4.819], [-3.145, 3.633, -4.82], [-1.576, 6.356, -4.82], [-1.568, 0.907, -4.818], [-0.005, 3.63, -4.819], [1.574, 6.358, -4.819], [-6.291, 3.632, -2.846], [3.145, 3.632, -2.846], [-3.145, 3.632, -2.846], [-1.573, 6.356, -2.846], [-1.573, 0.908, -2.846], [0.0, 3.632, -2.846], [1.573, 6.356, -2.846], [-4.718, 2.724, -2.178], [-3.145, 5.448, -2.178], [-1.573, 2.724, -2.178], [0.0, 5.448, -2.178], [0.0, 0.0, -2.178], [1.573, 2.724, -2.178], [3.145, 5.448, -2.178], [-4.718, 2.724, -0.286], [-3.145, 5.448, -0.286], [-1.573, 2.724, -0.286], [0.0, 5.448, -0.286], [0.0, 0.0, -0.286], [1.573, 2.724, -0.286], [3.145, 5.448, -0.286], [-6.291, 3.632, 0.286], [3.145, 3.632, 0.286], [-3.145, 3.632, 0.286], [-1.573, 6.356, 0.286], [-1.573, 0.908, 0.286], [0.0, 3.632, 0.286], [1.573, 6.356, 0.286], [-6.291, 3.632, 2.252], [3.145, 3.632, 2.252], [-3.145, 3.632, 2.252], [-1.573, 6.356, 2.252], [-1.573, 0.908, 2.252], [0.0, 3.632, 2.252], [1.573, 6.356, 2.252], [-4.718, 2.724, 2.919], [-3.145, 5.448, 2.919], [-1.573, 2.724, 2.919], [0.0, 5.448, 2.919], [0.0, 0.0, 2.919], [1.573, 2.724, 2.919], [3.145, 5.448, 2.919], [-4.716, 2.724, 4.809], [-3.144, 5.445, 4.809], [-1.57, 2.723, 4.809], [0.002, 5.446, 4.806], [-0.001, 0.003, 4.807], [1.572, 2.726, 4.809], [3.146, 5.45, 4.812], [-6.292, 3.633, 5.384], [3.146, 3.63, 5.388], [-3.141, 3.629, 5.396], [-1.571, 6.357, 5.38], [-1.572, 0.91, 5.399], [-0.002, 3.631, 5.398], [1.569, 6.356, 5.389], [-1.561, 6.357, 7.326], [-6.29, 3.632, 7.332], [3.146, 3.633, 7.341], [1.558, 6.356, 7.344], [-3.134, 3.624, 7.355], [-1.576, 0.92, 7.361], [-0.008, 3.63, 7.36], [-3.13, 5.456, 7.997], [3.134, 5.45, 8.0], [-4.724, 2.731, 8.008], [-1.569, 8.167, 8.014], [1.574, 2.717, 8.017], [-0.012, 5.445, 8.03], [-1.568, 2.728, 8.075], [-3.094, 5.427, 9.864], [3.131, 5.478, 9.882], [6.268, 5.444, 9.888], [1.554, 2.72, 9.895], [-4.713, 2.723, 9.892], [0.016, 5.434, 9.931], [-1.554, 2.731, 10.002], [1.565, 6.37, 10.396], [3.18, 3.621, 10.387], [-1.587, 0.888, 10.404], [-3.164, 3.647, 10.417], [0.045, 3.645, 10.491], [-6.325, 3.626, 10.494], [-1.562, 6.349, 10.534], [3.306, 3.565, 12.242], [4.618, 5.653, 12.406], [-3.74, 4.003, 12.432], [-6.177, 3.462, 12.394], [1.137, 6.494, 12.446], [-1.398, 6.755, 12.431], [0.937, 3.716, 12.558], [-1.48, 2.748, 12.943], [2.401, 2.351, 14.459], [4.55, 4.138, 14.548], [0.328, 0.529, 14.549], [-0.549, 5.846, 14.649], [2.008, 5.062, 14.754], [-4.794, 2.309, 14.785], [-2.289, 1.289, 14.853], [-2.712, 4.129, 14.904], [-0.061, 3.233, 14.926], [0.468, 4.7, 16.93], [-1.615, 2.833, 16.971], [2.543, 6.503, 16.945], [-4.238, 3.754, 16.953], [-0.074, 7.377, 16.92], [-2.102, 5.593, 16.949], [5.209, 5.532, 16.948], [3.128, 3.709, 16.907], [1.039, 1.896, 16.925], [-1.604, 7.055, 19.111], [-3.687, 5.231, 19.09], [-5.774, 3.428, 19.107], [1.589, 3.399, 19.131], [-0.511, 1.578, 19.123], [3.637, 5.169, 19.149], [-3.124, 2.469, 19.241], [1.037, 6.128, 19.229], [-1.045, 4.305, 19.237]]}, "structure_relaxed_in_r2scan": {"lattice_angstrom": [[6.291, 5.448, 0.0], [-7.864, 2.724, 0.0], [-5.554, -1.285, 36.562]], "species": ["V", "Pt", "Pt", "V", "V", "Pt", "Pt", "Pt", "Pt", "V", "Ga", "Pt", "Pt", "Pt", "V", "Pt", "Pt", "Pt", "N", "Al", "Al", "Al", "V", "Al", "Al", "Al", "N", "N", "N", "N", "N", "N", "Ga", "Ga", "Ga", "Ga", "Ga", "Ga", "N", "N", "N", "N", "N", "N", "Ga", "N", "Al", "Al", "Al", "Al", "Al", "Al", "Al", "N", "N", "N", "N", "N", "N", "N", "Ga", "Ga", "Ga", "Ga", "Ga", "Ga", "Ga", "N", "N", "N", "N", "N", "N", "N", "Al", "Al", "Al", "Al", "Al", "Al", "Al", "N", "N", "N", "N", "N", "N", "N", "Ga", "Ga", "Ga", "Ga", "Ga", "Ga", "Ga", "N", "N", "N", "N", "N", "N", "N", "Al", "Al", "Al", "Al", "Al", "Al", "Al", "N", "N", "N", "N", "N", "N", "N", "Ga", "Ga", "Ga", "Ga", "Ga", "Ga", "Ga", "N", "N", "N", "N", "N", "N", "N", "Al", "Al", "Al", "Al", "Al", "Al", "Al", "N", "N", "N", "N", "N", "N", "N", "V", "Pt", "Pt", "V", "Pt", "V", "Pt", "Pt", "Pt", "Pt", "Pt", "Pt", "V", "Pt", "V", "Pt", "V", "Pt", "Pt", "Pt", "V", "V", "V", "Pt", "Pt", "Pt", "Pt", "Pt", "Pt", "V", "V", "V", "Pt", "Pt", "Pt"], "cartesian_positions_angstrom": [[0.845, 3.463, -15.325], [-2.261, 7.024, -15.294], [-6.529, 3.413, -15.288], [-1.241, 1.6, -15.184], [2.988, 5.146, -15.215], [-4.405, 5.204, -15.215], [0.475, 6.044, -15.094], [-1.706, 4.309, -15.154], [-3.804, 2.431, -15.176], [-1.118, 5.886, -13.176], [1.873, 2.082, -13.149], [-0.802, 3.091, -12.948], [-2.796, 1.158, -12.933], [-0.14, 0.252, -12.977], [-3.246, 3.787, -13.165], [4.276, 3.592, -12.832], [-5.364, 2.202, -12.722], [1.443, 4.691, -12.715], [-3.169, 3.622, -10.024], [-1.528, 2.669, -10.599], [3.188, 5.41, -10.674], [-3.154, 5.523, -10.552], [-4.776, 2.67, -10.488], [0.076, 5.386, -10.582], [6.289, 5.433, -10.569], [1.564, 2.89, -10.528], [-1.511, 6.33, -9.957], [-6.261, 3.68, -9.93], [-1.558, 0.882, -9.904], [1.603, 6.392, -9.845], [3.15, 3.658, -9.846], [-0.02, 3.627, -9.832], [-1.568, 0.9, -7.969], [-1.539, 6.348, -7.981], [3.154, 3.646, -7.924], [0.001, 3.63, -7.913], [-6.281, 3.651, -7.925], [1.596, 6.357, -7.881], [-1.556, 8.166, -7.298], [-3.12, 5.445, -7.301], [-4.704, 2.742, -7.276], [0.015, 5.453, -7.262], [-1.583, 2.719, -7.282], [1.583, 2.726, -7.256], [-3.135, 3.634, -7.968], [3.164, 5.454, -7.25], [-4.709, 2.733, -5.375], [-3.132, 5.447, -5.394], [-1.573, 2.722, -5.386], [0.004, 5.452, -5.373], [0.007, -0.002, -5.393], [1.579, 2.725, -5.37], [3.158, 5.45, -5.368], [-6.287, 3.63, -4.808], [3.157, 3.63, -4.808], [-3.139, 3.636, -4.807], [-1.569, 6.358, -4.809], [-1.56, 0.909, -4.807], [0.002, 3.633, -4.808], [1.58, 6.361, -4.806], [-6.291, 3.632, -2.846], [3.145, 3.632, -2.846], [-3.145, 3.632, -2.846], [-1.573, 6.356, -2.846], [-1.573, 0.908, -2.846], [0.0, 3.632, -2.846], [1.573, 6.356, -2.846], [-4.718, 2.724, -2.178], [-3.145, 5.448, -2.178], [-1.573, 2.724, -2.178], [0.0, 5.448, -2.178], [0.0, 0.0, -2.178], [1.573, 2.724, -2.178], [3.145, 5.448, -2.178], [-4.718, 2.724, -0.286], [-3.145, 5.448, -0.286], [-1.573, 2.724, -0.286], [0.0, 5.448, -0.286], [0.0, 0.0, -0.286], [1.573, 2.724, -0.286], [3.145, 5.448, -0.286], [-6.291, 3.632, 0.286], [3.145, 3.632, 0.286], [-3.145, 3.632, 0.286], [-1.573, 6.356, 0.286], [-1.573, 0.908, 0.286], [0.0, 3.632, 0.286], [1.573, 6.356, 0.286], [-6.291, 3.632, 2.252], [3.145, 3.632, 2.252], [-3.145, 3.632, 2.252], [-1.573, 6.356, 2.252], [-1.573, 0.908, 2.252], [0.0, 3.632, 2.252], [1.573, 6.356, 2.252], [-4.718, 2.724, 2.919], [-3.145, 5.448, 2.919], [-1.573, 2.724, 2.919], [0.0, 5.448, 2.919], [0.0, 0.0, 2.919], [1.573, 2.724, 2.919], [3.145, 5.448, 2.919], [-4.716, 2.726, 4.818], [-3.144, 5.448, 4.816], [-1.57, 2.727, 4.818], [0.001, 5.448, 4.815], [-0.001, 0.005, 4.815], [1.572, 2.728, 4.817], [3.146, 5.452, 4.821], [-6.29, 3.636, 5.377], [3.147, 3.633, 5.382], [-3.14, 3.634, 5.39], [-1.57, 6.36, 5.375], [-1.571, 0.915, 5.392], [-0.0, 3.633, 5.395], [1.569, 6.358, 5.381], [-1.561, 6.362, 7.334], [-6.287, 3.638, 7.338], [3.149, 3.636, 7.349], [1.557, 6.361, 7.35], [-3.133, 3.636, 7.363], [-1.574, 0.923, 7.365], [-0.005, 3.633, 7.371], [-3.128, 5.466, 7.996], [3.134, 5.456, 7.98], [-4.718, 2.735, 7.991], [-1.565, 8.173, 8.0], [1.58, 2.72, 8.008], [-0.012, 5.448, 8.02], [-1.571, 2.732, 8.059], [-3.102, 5.458, 9.885], [3.128, 5.488, 9.874], [6.278, 5.459, 9.89], [1.567, 2.718, 9.906], [-4.708, 2.727, 9.89], [0.018, 5.438, 9.94], [-1.559, 2.738, 9.998], [1.564, 6.378, 10.376], [3.174, 3.651, 10.386], [-1.586, 0.89, 10.393], [-3.172, 3.672, 10.42], [0.043, 3.638, 10.48], [-6.308, 3.624, 10.474], [-1.55, 6.367, 10.531], [3.262, 3.64, 12.271], [4.624, 5.699, 12.4], [-3.782, 4.072, 12.423], [-6.166, 3.466, 12.392], [1.166, 6.427, 12.449], [-1.395, 6.778, 12.426], [0.889, 3.61, 12.521], [-1.574, 2.795, 12.977], [2.384, 2.321, 14.452], [4.59, 4.119, 14.514], [0.339, 0.463, 14.538], [-0.531, 5.805, 14.592], [2.036, 5.056, 14.676], [-4.758, 2.315, 14.742], [-2.252, 1.26, 14.836], [-2.751, 4.178, 14.946], [-0.033, 3.195, 14.883], [0.458, 4.677, 16.887], [-1.589, 2.799, 16.937], [2.548, 6.463, 16.887], [-4.264, 3.69, 16.96], [-0.067, 7.344, 16.908], [-2.075, 5.594, 16.949], [5.198, 5.516, 16.923], [3.136, 3.682, 16.861], [1.052, 1.864, 16.878], [-1.633, 7.061, 19.104], [-3.728, 5.232, 19.068], [-5.795, 3.423, 19.104], [1.561, 3.4, 19.06], [-0.522, 1.6, 19.094], [3.602, 5.151, 19.096], [-3.141, 2.447, 19.186], [1.014, 6.113, 19.172], [-1.071, 4.31, 19.196]]}}, {"contact_face": "(001)", "contact_strains_percent": [0.1, -3.3], "area_angstrom2": 60.0, "formula": "Al35Ga28N63Pt33V19", "electron_barrier_eV": 1.39, "hole_barrier_eV": 2.79, "interface_energy_J_per_m2": 2.18, "rough_electron_barrier_at_the_opposite_face_eV": 1.42, "k_mesh": [6, 2, 1], "largest_force_eV_per_angstrom": 0.108, "relaxation_settled": true, "thickest_mixed_layer_angstrom": 0.0, "contact_atoms": 52, "contact_atoms_over_3.6_angstrom_from_the_semiconductors": 30, "structure_from_the_learned_potential": {"lattice_angstrom": [[4.718, 2.724, 0.0], [-7.864, 8.172, 0.0], [4.53, -2.328, 35.784]], "species": ["V", "V", "V", "V", "V", "V", "Pt", "Pt", "Pt", "Pt", "Pt", "Pt", "Pt", "Pt", "V", "Pt", "Al", "Al", "Al", "Al", "Al", "N", "N", "N", "N", "N", "N", "N", "Al", "Al", "Ga", "Ga", "Ga", "Ga", "Ga", "N", "N", "N", "Ga", "N", "N", "N", "N", "Ga", "Al", "Al", "Al", "Al", "Al", "Al", "Al", "N", "N", "N", "N", "N", "N", "N", "Ga", "Ga", "Ga", "Ga", "Ga", "Ga", "Ga", "N", "N", "N", "N", "N", "N", "N", "Al", "Al", "Al", "Al", "Al", "Al", "Al", "N", "N", "N", "N", "N", "N", "N", "Ga", "Ga", "Ga", "Ga", "Ga", "Ga", "Ga", "N", "N", "N", "N", "N", "N", "N", "Al", "Al", "Al", "Al", "Al", "Al", "Al", "N", "N", "N", "N", "N", "N", "N", "Ga", "Ga", "Ga", "Ga", "Ga", "Ga", "Ga", "N", "N", "N", "N", "N", "N", "N", "Al", "Al", "Al", "Al", "Al", "Al", "Al", "N", "N", "N", "N", "N", "N", "N", "V", "V", "V", "V", "V", "V", "Pt", "Pt", "Pt", "Pt", "Pt", "Pt", "Pt", "Pt", "Pt", "Pt", "Pt", "Pt", "V", "V", "V", "V", "V", "V", "Pt", "Pt", "Pt", "Pt", "Pt", "Pt", "Pt", "Pt", "Pt", "Pt", "Pt", "Pt"], "cartesian_positions_angstrom": [[-4.706, 5.878, -15.112], [-2.377, 7.25, -15.059], [-0.529, 4.018, -14.99], [-2.834, 2.647, -14.978], [3.669, 2.24, -14.869], [1.303, 0.88, -14.762], [1.563, 3.227, -13.393], [-2.043, 9.381, -13.503], [-0.833, 1.856, -13.402], [-4.376, 8.046, -13.454], [0.178, 5.523, -13.043], [-2.14, 4.108, -12.894], [-2.118, 6.752, -12.615], [-4.5, 5.405, -12.676], [3.712, 2.226, -12.574], [1.341, 0.841, -12.176], [-1.556, 2.746, -10.676], [-4.7, 8.158, -10.523], [0.012, 5.448, -10.53], [-3.118, 5.435, -10.482], [-1.55, 8.178, -10.544], [3.129, 3.662, -9.957], [-6.222, 9.109, -9.759], [-3.126, 3.614, -9.931], [-0.003, 3.628, -9.971], [-4.711, 6.367, -9.922], [-1.553, 6.356, -9.899], [-3.132, 9.065, -9.934], [1.561, 2.742, -10.507], [-7.817, 8.206, -10.193], [-3.14, 3.623, -7.95], [-0.014, 3.631, -7.973], [-4.716, 6.348, -7.93], [-1.566, 6.35, -7.917], [-3.142, 9.049, -7.91], [1.56, 2.754, -7.271], [-0.02, -0.006, -7.311], [-3.145, 5.439, -7.293], [-6.265, 9.094, -7.805], [0.007, 5.438, -7.297], [-1.566, 8.168, -7.28], [-1.568, 2.733, -7.287], [-4.7, 8.152, -7.254], [3.116, 3.66, -7.929], [-4.708, 8.162, -5.353], [-3.142, 5.441, -5.382], [-1.566, 8.169, -5.37], [-1.57, 2.73, -5.378], [0.004, 5.445, -5.385], [-0.009, -0.003, -5.38], [1.567, 2.74, -5.364], [-6.293, 9.08, -4.831], [-4.713, 6.349, -4.811], [-3.141, 9.081, -4.816], [-3.145, 3.628, -4.819], [-1.571, 6.353, -4.822], [3.146, 3.634, -4.818], [-0.004, 3.635, -4.812], [-6.291, 9.08, -2.846], [-4.718, 6.356, -2.846], [-3.145, 9.08, -2.846], [-3.145, 3.632, -2.846], [-1.573, 6.356, -2.846], [3.145, 3.632, -2.846], [0.0, 3.632, -2.846], [-4.718, 8.172, -2.178], [-3.145, 5.448, -2.178], [-1.573, 8.172, -2.178], [-1.573, 2.724, -2.178], [0.0, 5.448, -2.178], [0.0, 0.0, -2.178], [1.573, 2.724, -2.178], [-4.718, 8.172, -0.286], [-3.145, 5.448, -0.286], [-1.573, 8.172, -0.286], [-1.573, 2.724, -0.286], [0.0, 5.448, -0.286], [0.0, 0.0, -0.286], [1.573, 2.724, -0.286], [-6.291, 9.08, 0.286], [-4.718, 6.356, 0.286], [-3.145, 9.08, 0.286], [-3.145, 3.632, 0.286], [-1.573, 6.356, 0.286], [3.145, 3.632, 0.286], [0.0, 3.632, 0.286], [-6.291, 9.08, 2.252], [-4.718, 6.356, 2.252], [-3.145, 9.08, 2.252], [-3.145, 3.632, 2.252], [-1.573, 6.356, 2.252], [3.145, 3.632, 2.252], [0.0, 3.632, 2.252], [-4.718, 8.172, 2.919], [-3.145, 5.448, 2.919], [-1.573, 8.172, 2.919], [-1.573, 2.724, 2.919], [0.0, 5.448, 2.919], [0.0, 0.0, 2.919], [1.573, 2.724, 2.919], [-4.717, 8.171, 4.805], [-3.145, 5.45, 4.805], [-1.573, 8.173, 4.805], [-1.57, 2.726, 4.805], [-0.0, 5.451, 4.798], [0.002, -0.001, 4.805], [1.575, 2.722, 4.798], [-6.288, 9.079, 5.4], [-4.72, 6.354, 5.402], [-3.148, 9.078, 5.401], [-3.15, 3.632, 5.385], [-1.572, 6.359, 5.4], [3.144, 3.628, 5.384], [0.009, 3.637, 5.388], [3.136, 3.628, 7.325], [-3.155, 3.628, 7.326], [0.023, 3.647, 7.333], [-4.722, 6.347, 7.351], [-1.571, 6.363, 7.351], [-3.156, 9.082, 7.35], [-6.284, 9.08, 7.35], [-1.557, 2.734, 7.949], [-3.138, 5.436, 8.013], [-0.008, 0.015, 8.011], [-1.59, 8.184, 8.05], [-4.718, 8.154, 8.05], [1.575, 2.716, 8.055], [-0.007, 5.456, 8.056], [-1.542, 2.741, 9.791], [-3.098, 5.367, 9.873], [-0.047, 0.083, 9.87], [-1.614, 8.233, 9.928], [-4.687, 8.108, 9.929], [1.617, 2.725, 9.954], [0.02, 5.489, 9.954], [-3.086, 3.56, 10.485], [3.114, 3.718, 10.487], [-4.679, 6.255, 10.5], [-3.215, 9.166, 10.498], [0.017, 3.643, 10.494], [-1.606, 6.404, 10.509], [-6.267, 9.03, 10.508], [2.236, 4.931, 12.216], [-4.35, 5.468, 12.317], [-3.742, 9.86, 12.31], [-2.061, 6.602, 12.378], [-6.329, 8.551, 12.379], [-0.27, 3.481, 12.373], [1.905, 2.641, 13.489], [0.088, 5.788, 13.484], [-4.13, 7.663, 13.529], [-1.732, 8.956, 13.53], [-0.465, 1.267, 13.557], [-2.286, 4.421, 13.549], [2.176, 4.896, 15.215], [-4.366, 5.345, 15.209], [-3.853, 9.904, 15.22], [-2.01, 6.709, 15.217], [-6.21, 8.537, 15.238], [-0.177, 3.536, 15.246], [1.923, 2.622, 16.587], [0.084, 5.804, 16.598], [-1.761, 8.991, 16.59], [-0.446, 1.264, 16.595], [-2.274, 4.436, 16.608], [-4.113, 7.631, 16.59], [-6.205, 8.523, 17.955], [-0.166, 3.515, 17.956], [-2.019, 6.728, 17.897], [-3.849, 9.893, 17.947], [2.185, 4.884, 17.944], [-4.383, 5.368, 17.896], [1.932, 2.609, 19.606], [0.053, 5.845, 19.524], [-1.747, 8.953, 19.562], [-0.428, 1.243, 19.63], [-2.292, 4.483, 19.507], [-4.082, 7.59, 19.548]]}, "structure_relaxed_in_r2scan": {"lattice_angstrom": [[4.718, 2.724, 0.0], [-7.864, 8.172, 0.0], [4.475, -2.299, 35.762]], "species": ["V", "V", "V", "V", "V", "V", "Pt", "Pt", "Pt", "Pt", "Pt", "Pt", "Pt", "Pt", "V", "Pt", "Al", "Al", "Al", "Al", "Al", "N", "N", "N", "N", "N", "N", "N", "Al", "Al", "Ga", "Ga", "Ga", "Ga", "Ga", "N", "N", "N", "Ga", "N", "N", "N", "N", "Ga", "Al", "Al", "Al", "Al", "Al", "Al", "Al", "N", "N", "N", "N", "N", "N", "N", "Ga", "Ga", "Ga", "Ga", "Ga", "Ga", "Ga", "N", "N", "N", "N", "N", "N", "N", "Al", "Al", "Al", "Al", "Al", "Al", "Al", "N", "N", "N", "N", "N", "N", "N", "Ga", "Ga", "Ga", "Ga", "Ga", "Ga", "Ga", "N", "N", "N", "N", "N", "N", "N", "Al", "Al", "Al", "Al", "Al", "Al", "Al", "N", "N", "N", "N", "N", "N", "N", "Ga", "Ga", "Ga", "Ga", "Ga", "Ga", "Ga", "N", "N", "N", "N", "N", "N", "N", "Al", "Al", "Al", "Al", "Al", "Al", "Al", "N", "N", "N", "N", "N", "N", "N", "V", "V", "V", "V", "V", "V", "Pt", "Pt", "Pt", "Pt", "Pt", "Pt", "Pt", "Pt", "Pt", "Pt", "Pt", "Pt", "V", "V", "V", "V", "V", "V", "Pt", "Pt", "Pt", "Pt", "Pt", "Pt", "Pt", "Pt", "Pt", "Pt", "Pt", "Pt"], "cartesian_positions_angstrom": [[-4.679, 5.844, -15.153], [-2.354, 7.221, -15.074], [-0.487, 3.972, -15.052], [-2.801, 2.588, -15.038], [3.706, 2.194, -14.964], [1.329, 0.846, -14.766], [1.556, 3.214, -13.414], [-1.985, 9.351, -13.551], [-0.815, 1.864, -13.447], [-4.348, 8.011, -13.476], [0.206, 5.512, -13.058], [-2.124, 4.089, -12.893], [-2.081, 6.74, -12.597], [-4.465, 5.403, -12.664], [3.724, 2.219, -12.701], [1.355, 0.82, -12.225], [-1.557, 2.76, -10.692], [-4.715, 8.174, -10.533], [0.012, 5.456, -10.562], [-3.117, 5.436, -10.475], [-1.562, 8.18, -10.544], [3.131, 3.67, -9.951], [-6.239, 9.117, -9.763], [-3.129, 3.616, -9.921], [-0.001, 3.634, -9.972], [-4.718, 6.372, -9.91], [-1.55, 6.359, -9.883], [-3.139, 9.075, -9.912], [1.566, 2.74, -10.544], [-7.824, 8.21, -10.261], [-3.14, 3.622, -7.965], [-0.012, 3.634, -7.996], [-4.722, 6.354, -7.94], [-1.567, 6.354, -7.929], [-3.148, 9.059, -7.926], [1.56, 2.756, -7.266], [-0.023, -0.0, -7.294], [-3.149, 5.442, -7.287], [-6.274, 9.098, -7.836], [0.005, 5.439, -7.289], [-1.572, 8.173, -7.27], [-1.566, 2.734, -7.283], [-4.707, 8.16, -7.247], [3.116, 3.661, -7.957], [-4.713, 8.166, -5.361], [-3.146, 5.443, -5.388], [-1.571, 8.171, -5.376], [-1.571, 2.73, -5.388], [0.002, 5.445, -5.392], [-0.012, 0.001, -5.385], [1.566, 2.741, -5.375], [-6.295, 9.083, -4.818], [-4.716, 6.351, -4.804], [-3.144, 9.084, -4.806], [-3.146, 3.63, -4.812], [-1.573, 6.354, -4.813], [3.144, 3.637, -4.808], [-0.005, 3.636, -4.804], [-6.291, 9.08, -2.846], [-4.718, 6.356, -2.846], [-3.145, 9.08, -2.846], [-3.145, 3.632, -2.846], [-1.573, 6.356, -2.846], [3.145, 3.632, -2.846], [0.0, 3.632, -2.846], [-4.718, 8.172, -2.178], [-3.145, 5.448, -2.178], [-1.573, 8.172, -2.178], [-1.573, 2.724, -2.178], [0.0, 5.448, -2.178], [0.0, 0.0, -2.178], [1.573, 2.724, -2.178], [-4.718, 8.172, -0.286], [-3.145, 5.448, -0.286], [-1.573, 8.172, -0.286], [-1.573, 2.724, -0.286], [0.0, 5.448, -0.286], [0.0, 0.0, -0.286], [1.573, 2.724, -0.286], [-6.291, 9.08, 0.286], [-4.718, 6.356, 0.286], [-3.145, 9.08, 0.286], [-3.145, 3.632, 0.286], [-1.573, 6.356, 0.286], [3.145, 3.632, 0.286], [0.0, 3.632, 0.286], [-6.291, 9.08, 2.252], [-4.718, 6.356, 2.252], [-3.145, 9.08, 2.252], [-3.145, 3.632, 2.252], [-1.573, 6.356, 2.252], [3.145, 3.632, 2.252], [0.0, 3.632, 2.252], [-4.718, 8.172, 2.919], [-3.145, 5.448, 2.919], [-1.573, 8.172, 2.919], [-1.573, 2.724, 2.919], [0.0, 5.448, 2.919], [0.0, 0.0, 2.919], [1.573, 2.724, 2.919], [-4.715, 8.172, 4.812], [-3.143, 5.451, 4.814], [-1.571, 8.174, 4.812], [-1.568, 2.727, 4.813], [0.002, 5.452, 4.806], [0.004, 0.0, 4.813], [1.577, 2.724, 4.805], [-6.284, 9.082, 5.392], [-4.717, 6.356, 5.394], [-3.145, 9.081, 5.394], [-3.146, 3.633, 5.38], [-1.568, 6.361, 5.392], [3.146, 3.631, 5.379], [0.012, 3.639, 5.384], [3.141, 3.631, 7.333], [-3.148, 3.628, 7.335], [0.03, 3.65, 7.341], [-4.716, 6.35, 7.357], [-1.562, 6.369, 7.354], [-3.15, 9.084, 7.357], [-6.274, 9.084, 7.353], [-1.549, 2.736, 7.942], [-3.128, 5.44, 7.99], [0.002, 0.02, 7.99], [-1.583, 8.187, 8.036], [-4.71, 8.156, 8.036], [1.582, 2.718, 8.042], [-0.001, 5.458, 8.042], [-1.536, 2.744, 9.8], [-3.094, 5.371, 9.864], [-0.04, 0.084, 9.862], [-1.619, 8.247, 9.936], [-4.677, 8.096, 9.937], [1.621, 2.718, 9.963], [0.018, 5.494, 9.965], [-3.085, 3.566, 10.455], [3.12, 3.714, 10.462], [-4.667, 6.24, 10.471], [-3.222, 9.184, 10.47], [0.024, 3.645, 10.479], [-1.608, 6.415, 10.494], [-6.259, 9.023, 10.496], [2.221, 4.911, 12.195], [-4.358, 5.449, 12.299], [-3.759, 9.857, 12.294], [-2.056, 6.57, 12.363], [-6.353, 8.566, 12.363], [-0.287, 3.466, 12.351], [1.88, 2.626, 13.492], [0.067, 5.766, 13.474], [-4.147, 7.639, 13.49], [-1.759, 8.951, 13.49], [-0.493, 1.26, 13.557], [-2.306, 4.395, 13.536], [2.142, 4.881, 15.179], [-4.394, 5.33, 15.141], [-3.877, 9.876, 15.167], [-2.038, 6.699, 15.149], [-6.231, 8.508, 15.173], [-0.209, 3.525, 15.189], [1.896, 2.607, 16.536], [0.058, 5.784, 16.563], [-1.786, 8.979, 16.545], [-0.467, 1.245, 16.532], [-2.297, 4.416, 16.564], [-4.141, 7.619, 16.546], [-6.235, 8.516, 17.92], [-0.188, 3.49, 17.917], [-2.046, 6.708, 17.836], [-3.881, 9.894, 17.907], [2.164, 4.863, 17.912], [-4.409, 5.348, 17.834], [1.906, 2.591, 19.577], [0.021, 5.84, 19.471], [-1.765, 8.926, 19.501], [-0.454, 1.23, 19.599], [-2.327, 4.481, 19.448], [-4.109, 7.569, 19.483]]}}], "notes_on_the_results": {"notes": ["in 2 of its 4 cells the two crystals have mixed, so the interface isn't abrupt: the barrier there is that of the mixed layer found, and not of the contact's own crystal and face, and the interface energy includes the heat of that reaction, as far as this thin cell and short search let it go", "the search could add or remove atoms at the chemical potentials given, as if from a reservoir, and the interface energy includes what that gained; had the two crystals been their only source, with pure elements left over or the alloy's proportions shifted, the same cells would give 2.28 J/m², or less if those elements reacted in turn"]}, "run_times": ["structure search with the learned potential PET-MAD, 8 runs (124 to 180 atoms): 461 to 1,178 s each on 16 vCPUs (AMD EPYC, Intel Xeon).", "r²SCAN relaxation in our DFT code, 4 runs (124 to 180 atoms): 306 to 702 s each on 16 vCPUs (AMD EPYC, Intel Xeon).", "r²SCAN single point in our DFT code (124 atoms): 734 s on 16 vCPUs (AMD EPYC).", "r²SCAN single point in our DFT code, 3 runs (178 to 180 atoms): 160 to 467 s each on 16 vCPUs (AMD EPYC)."]}